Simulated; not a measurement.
{"series": "Films of YCoSi2 (space group Cmcm) with diffuse faces", "what_changes": "the face and the current's direction", "about": "These values are gathered from the members' own records, and the series may have further members that aren't given here. A pair of members is compared in the methods that have both. The methods disagree on it if two put it in opposite orders, each by more than any stated margin, and it's otherwise too close to tell if one is within that margin. Signs are counted likewise. A percentage is null where the mean size is within the margin. Agreement between methods doesn't show that they're right.", "quantities": [{"quantity": "the resistivity at 10 nm and 295 K, in µΩ cm", "methods_and_checks": ["Plane-wave PAW DFT, on perfect crystals, each at its functional's own 0 K lattice. Each film or square line is a flawless single crystal at 295 K, with the bulk's bands, and with walls that are assumed to scatter every electron diffusely. Grain boundaries, liners, surface states and confinement are left out, so the narrowest widths only show that model's limit. It's solved in the relaxation-time approximation, in which each state takes the transport time of the nearest patch of the Fermi surface in the bulk's full Boltzmann solution for scattering by phonons. A mean is over 192 evenly spread orientations, as for long grains in series. This model passed its lab check on elemental metals' films. With diffuse faces the main method differed from 16 measured rises in resistivity of thin single-crystal films, of 6 elemental metals and nearly all from one laboratory, by 39% on average (12 too low), where our limit for passing is 50%, and gave about half of the one magnet's. It differed from 12 less certain values by a factor of 1.5 on average. An earlier study of this model missed a stricter limit on more films. Lines are unchecked. No compound has a firm check. The indices count a conventional cell whose a, b and c are 4.02, 16.17 and 3.96 Å."], "members": [{"member": "(001), with the current along [100]", "r²SCAN": 27.3, "PBEsol": 26.9, "RPBE": 29.3, "r²SCAN with spin–orbit coupling": 27.6}, {"member": "(001), with the current at right angles to [100]", "r²SCAN": 95.5, "PBEsol": 92.1, "RPBE": 100.0, "r²SCAN with spin–orbit coupling": 97.8}, {"member": "(100), with the current along [001]", "r²SCAN": 19.4, "PBEsol": 19.1, "RPBE": 20.9, "r²SCAN with spin–orbit coupling": 19.7}, {"member": "(100), with the current at right angles to [001]", "r²SCAN": 93.5, "PBEsol": 89.2, "RPBE": 97.6, "r²SCAN with spin–orbit coupling": 95.8}, {"member": "(010), with the current along [001]", "r²SCAN": 17.4, "PBEsol": 17.2, "RPBE": 18.9, "r²SCAN with spin–orbit coupling": 17.6}, {"member": "(010), with the current at right angles to [001]", "r²SCAN": 22.7, "PBEsol": 22.7, "RPBE": 25.0, "r²SCAN with spin–orbit coupling": 23.0}, {"member": "(110), with the current along [001]", "r²SCAN": 19.4, "PBEsol": 19.1, "RPBE": 20.8, "r²SCAN with spin–orbit coupling": 19.6}, {"member": "(110), with the current at right angles to [001]", "r²SCAN": 89.7, "PBEsol": 85.7, "RPBE": 93.8, "r²SCAN with spin–orbit coupling": 91.9}, {"member": "(101), with the current along [10-1]", "r²SCAN": 23.0, "PBEsol": 22.8, "RPBE": 25.0, "r²SCAN with spin–orbit coupling": 23.3}, {"member": "(101), with the current at right angles to [10-1]", "r²SCAN": 95.4, "PBEsol": 91.0, "RPBE": 99.6, "r²SCAN with spin–orbit coupling": 97.5}, {"member": "(011), with the current along [100]", "r²SCAN": 27.1, "PBEsol": 26.8, "RPBE": 29.1, "r²SCAN with spin–orbit coupling": 27.4}, {"member": "(011), with the current at right angles to [100]", "r²SCAN": 91.3, "PBEsol": 87.9, "RPBE": 95.7, "r²SCAN with spin–orbit coupling": 93.5}, {"member": "(111), with the current along [10-1]", "r²SCAN": 22.9, "PBEsol": 22.7, "RPBE": 24.9, "r²SCAN with spin–orbit coupling": 23.2}, {"member": "(111), with the current at right angles to [10-1]", "r²SCAN": 92.9, "PBEsol": 88.7, "RPBE": 97.1, "r²SCAN with spin–orbit coupling": 95.0}], "agreement": {"margin": 0.5, "all methods": {"on_each_member's_sign": {"agree": 14, "disagree": 0}, "on_each_pair's_order": {"agree": 84, "disagree": 0, "too_close_to_tell": 7}}, "PBEsol against r²SCAN": {"on_each_member's_sign": {"agree": 14, "disagree": 0}, "on_each_pair's_order": {"agree": 84, "disagree": 0, "too_close_to_tell": 7}, "mean_difference": -1.83, "mean_absolute_difference_as_percent_of_the_mean_size": 3.5, "mean_absolute_difference_in_changes_between_members_as_percent_of_their_mean_size": 5.3}, "RPBE against r²SCAN": {"on_each_member's_sign": {"agree": 14, "disagree": 0}, "on_each_pair's_order": {"agree": 84, "disagree": 0, "too_close_to_tell": 7}, "mean_difference": 2.87, "mean_absolute_difference_as_percent_of_the_mean_size": 5.5, "mean_absolute_difference_in_changes_between_members_as_percent_of_their_mean_size": 3.6}, "r²SCAN with spin–orbit coupling against r²SCAN": {"on_each_member's_sign": {"agree": 14, "disagree": 0}, "on_each_pair's_order": {"agree": 85, "disagree": 0, "too_close_to_tell": 6}, "mean_difference": 1.1, "mean_absolute_difference_as_percent_of_the_mean_size": 2.1, "mean_absolute_difference_in_changes_between_members_as_percent_of_their_mean_size": 2.7}}}]}